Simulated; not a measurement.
{"formula": "CsRbAgP", "space_group": "P2_1/m", "property": "orbital make-up of the electronic states", "method": {"name": "r²SCAN+rVV10, with Löwdin's projections of the states", "program": "our DFT code", "known_error": "In our tests on 61 crystals, our DFT code and VASP agreed within 0.05 eV on a centre and 1 point on a share nine times in ten, but another choice of orbitals often changes a share by 10 to 60% of itself, and typically moves a centre by 0.1 eV, or by 0.3 for an early metal's d and 0.7 for a metal's p."}, "notes": ["Our DFT code projects the states on free atoms' orbitals, made orthogonal by Löwdin's method, and our own script averages over energy, so counts and shares are approximate.", "A shell's centre is the mean energy of the middle 80% of its filled states, over all its element's atoms, and its marks are the means around their 10% and 90% points. Its count includes its share of the bonds, so a formally empty shell has one too.", "Energies are from the valence-band top, and states are counted down to −12 eV, or −17 for Cs 5p, Rb 4p and P 3p. A shell may have gaps between its marks, so its centre is a mean and needn't be a level. Weight in a distant band can pull a mark far out, and the centre too.", "The shares of the highest filled and the lowest empty state are means over any states that are degenerate with them. Those within 0.3 eV can differ, since a flatter band nearby can outweigh that state.", "The empty d shell of Cs isn't projected on, so the other atoms' shares take in part of that weight.", "These states are calculated without spin–orbit coupling, which would split Cs 5p and Rb 4p.", "The remaining notes are on the crystal's structure and ground state.", "The gap in r²SCAN+rVV10 is typically 20 to 30% too narrow, by our tests."], "caution": "Some of these results are doubtful; see the notes after them.", "structure": {"cell": {"a": 6.428, "b": 6.127, "c": 6.807, "beta": 106.77}, "sites": [["Cs", "2e", 0.4546, 0.25, 0.8158], ["Rb", "2e", 0.8047, 0.25, 0.4867], ["Ag", "2a", 0, 0, 0], ["P", "2e", 0.2232, 0.25, 0.2542]], "relaxed_in": "r²SCAN+rVV10", "starting_structure": "a calculated one from the Open Quantum Materials Database"}, "values": {"filled_shells": {"Cs 5p": {"electrons_per_atom": 5.9, "centre_eV": -9.73, "lower_mark_eV": -10.2, "upper_mark_eV": -9.2}, "Rb 4p": {"electrons_per_atom": 6.0, "centre_eV": -12.22, "lower_mark_eV": -12.4, "upper_mark_eV": -12.0}, "Ag 4d": {"electrons_per_atom": 9.8, "centre_eV": -4.15, "lower_mark_eV": -4.8, "upper_mark_eV": -3.4}, "P 3p": {"electrons_per_atom": 4.6, "centre_eV": -1.13, "lower_mark_eV": -3.8, "upper_mark_eV": -0.2}}, "shares_within_0.3_eV_of_the_valence_band_top_percent": {"P 3p": 78, "Ag 4d": 8, "the rest": 14}, "shares_within_0.3_eV_of_the_conduction_band_bottom_percent": {"P 3p": 8, "Ag 4d": 1, "the rest": 92}, "shares_of_the_highest_filled_state_percent": {"P 3p": 79, "Ag 4d": 9, "the rest": 12}, "shares_of_the_lowest_empty_state_percent": {"P 3p": 8, "the rest": 92}}, "ground_state": {"method": "r²SCAN+rVV10", "program": "our DFT code", "energy_above_hull_meV_per_atom": 2, "magnetic_order": "none"}, "notes_on_the_results": {"notes": ["The highest energy at which Cs 5p holds most of the states is −9.31 eV, with no empty range between that and the next filled states. The highest energy at which Rb 4p holds most of the states is −12.01 eV, and the next band begins 1.65 eV above that.", "The rest of the states lies in shells that aren't named, such as most elements' outer s, or in no orbital, as between the atoms. At the conduction-band bottom it is so large that the named shells are a poor description. Most metals' empty p shells aren't projected on, so their neighbours' counts and shares take in part of that weight."]}, "run_times": {"this_property": ["Our DFT code, r²SCAN+rVV10 single point with density of states (8 atoms, 4×4×4 k-mesh, 9×9×9 k-mesh for the density of states): 18 s on 16 vCPUs (AMD EPYC)."]}}